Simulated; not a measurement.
{"material": "amorphous SiO₂/largely crystalline HfO₂ with an oxide layer of 50% Dy and 50% Sn", "family": "dipole layers between amorphous silica and largely crystalline hafnia", "design": {"dopant": "Sn", "codopant": "Dy", "share": 50}, "added_cations_1e14_per_cm2": {"Dy": 3.63, "Sn": 3.63}, "method": "Learned potentials made this structure. NEP89 quenched the two films, and PET-MAD relaxed them, and then, with every mass set to 25 u, melted the middle of the stack at 5000 K, held it at 3200 K for 4.5 ps, cooled it to 1400 K in 9 ps and then to 100 K, and relaxed it. r²SCAN in our DFT code at 500 eV (PAW, Γ point, dipole correction) then relaxed it for up to 12 steps, towards 0.12 eV/Å. Atoms tagged 0 stayed where the potentials put them, and those tagged 2 moved as one body. The undoped stacks' and crystalline oxides' values were calculated beforehand in our DFT code, with the same PAW files. A threshold shift is the vacuum step of a blank, which is the same stack with a layer of HfO₂, less this stack's. The learned potential is poor for open 4f shells, so it melted Y in place of Dy, and only the DFT relaxation tells the two apart. There Dy is trivalent, with its 4f electrons held in the core, so their levels are left out of the gap.", "check_against_measurements": "This method missed its check: for six elements, differences between mean shifts were 0.32 V off, where 0.25 was allowed and predicting no change gives 0.44. That supports a large change's direction, and not its size. The other quantities are unchecked. Measured with Dy alone, in other stacks: about −0.25 V from a 1 nm cap, of which an unknown share reached the interface (Van Elshocht et al., Journal of Vacuum Science and Technology B 27, 209, 2009). No measured shift was compared for Sn.", "limits": "There is no silicon channel, gate metal or fixed charge, and the layer was put at the interface by hand. The potentials have no explicit long-range electrostatics. PET-MAD's energies favour large dipoles more than r²SCAN's do, so it probably exaggerates differences between layers. The slab's free faces can set its gap. The melt's height is fixed by an assumed volume for each oxide, which the added thickness mostly repeats.", "note": "This is one small glass. Its step scatters from glass to glass by 0.6 to 1.2 V, depending on the layer, so only the mean of many is a prediction. A state's shares are as our DFT code divides it among the atoms, and another division would give other shares.", "caution": "Some of these results are doubtful; see the notes after them.", "zero_of_the_shifts": "The blank only adds HfO₂ to HfO₂, which should shift nothing, yet its vacuum step lies 0.26 ± 0.05 V from that of the stack with no layer, for an unknown cause. So the zero of these shifts is unsure by about that much, and those from the blank were mostly more negative than the measured ones. This layer's mean shift is negative from the blank and positive from the stack with no layer, so the calculation doesn't show which way it moves a threshold.", "threshold_shift_of_all_cells_V": {"mean": -0.231, "standard_error": 0.069, "cells": 121, "mean_from_the_stack_with_no_layer": 0.03}, "r2SCAN": {"vacuum_step_hafnia_less_silica_eV": -1.027, "slab_gap_eV": 3.15, "highest_filled_state_shares": {"O": 0.95, "Si": 0.0, "Hf": 0.05, "Dy": 0.0, "Sn": 0.0}, "lowest_empty_state_shares": {"O": 0.58, "Si": 0.04, "Hf": 0.06, "Dy": 0.02, "Sn": 0.3}, "threshold_shift_V": -0.592, "largest_force_left_eV_per_angstrom": 0.11, "dopants": {"Dy": {"effective_coordination_number": 4.81, "oxygen_bond_angstrom": 2.213, "share_of_its_oxygens_on_Si": 0.53, "share_of_its_oxygens_on_Hf": 0.32}, "Sn": {"effective_coordination_number": 5.27, "oxygen_bond_angstrom": 2.04, "share_of_its_oxygens_on_Si": 0.41, "share_of_its_oxygens_on_Hf": 0.35}}, "Si_O_Si_bridges": 40, "oxygens_on_one_Si": 16, "O_O_bonds": 0}, "structure_from_the_learned_potentials": {"cell_angstrom": [10.5, 10.5, 29.0], "elements": "O O O O O O Si Si O Si Si O Si Si O O O Si O O O O O Si O Si O O O O O O Si O O Si Si Si O Si O O O O Si O O O Si O O Si Si Si O Si O O O Si O Si O O O Si O O O Si O O O Hf O Hf O O Hf O O O O O Hf Hf O O O O O O Hf O Hf O O O O Hf O O O O O O Hf Hf Hf Hf O O Hf O O O Hf Hf O O O Hf O O O Hf Hf Hf O Hf O O O Hf Hf O O Hf O O O O O Hf O O Dy O Sn O O O O Sn O Dy O O Dy O O O Sn O Dy Sn", "tags": "0100101101011100000011111000011001011101100101010000111000100011111111112112211222121222121121121111222111121211222221222121222221211211121121111111111111111111111111", "positions_angstrom": [[6.141, 8.973, 7.299], [8.821, 5.217, 12.85], [9.391, 1.949, 9.059], [10.166, 5.298, 6.253], [1.108, 7.719, 9.752], [6.963, 2.756, 8.412], [8.364, 3.224, 9.201], [10.069, 9.186, 13.624], [1.742, 6.793, 5.481], [4.472, 9.987, 10.567], [8.683, 5.002, 6.859], [9.075, 0.626, 11.169], [9.191, 3.759, 12.194], [2.638, 8.128, 15.712], [5.403, 3.307, 6.454], [3.148, 7.397, 7.658], [1.824, 9.548, 7.982], [3.17, 6.574, 6.253], [3.683, 3.306, 8.432], [4.172, 9.455, 9.048], [5.649, 8.977, 11.08], [8.709, 2.487, 13.291], [7.731, 7.547, 11.874], [2.719, 3.934, 9.681], [3.172, 10.045, 11.608], [0.199, 6.823, 6.003], [8.494, 9.266, 6.575], [4.538, 7.1, 5.525], [6.724, 8.22, 5.004], [2.339, 2.623, 10.47], [1.723, 6.279, 11.78], [7.877, 6.436, 6.638], [0.592, 8.653, 8.569], [1.468, 4.99, 9.438], [10.077, 9.801, 9.052], [9.035, 0.431, 9.518], [9.071, 6.676, 12.069], [5.951, 5.13, 15.951], [7.638, 0.006, 8.813], [6.137, 7.491, 11.578], [3.879, 8.177, 16.768], [3.407, 5.007, 6.505], [8.854, 4.558, 8.433], [9.816, 6.172, 10.712], [5.357, 8.448, 5.942], [4.972, 4.626, 14.764], [4.016, 9.436, 6.284], [2.963, 7.912, 14.121], [8.147, 7.855, 5.793], [7.968, 3.675, 6.174], [6.979, 1.038, 6.466], [7.304, 10.127, 7.287], [5.438, 2.227, 11.519], [5.327, 5.016, 9.971], [5.234, 6.991, 12.761], [4.506, 4.257, 7.42], [0.11, 7.644, 7.405], [5.345, 5.358, 8.334], [6.491, 6.612, 15.727], [3.329, 9.028, 7.733], [9.567, 7.525, 5.025], [6.842, 2.643, 6.802], [8.359, 3.523, 10.803], [0.216, 3.408, 12.046], [5.808, 3.575, 10.632], [8.228, 1.028, 12.541], [3.768, 4.986, 10.501], [4.922, 1.056, 10.512], [6.112, 6.313, 10.44], [0.941, 6.237, 10.412], [9.978, 7.782, 12.83], [2.172, 9.712, 15.649], [10.319, 3.433, 23.994], [3.57, 9.117, 18.699], [6.454, 9.258, 16.553], [10.317, 10.124, 22.469], [5.068, 9.006, 22.182], [6.914, 5.061, 20.223], [3.332, 3.819, 18.581], [5.067, 6.284, 21.982], [5.068, 3.754, 22.172], [6.815, 3.434, 23.992], [3.328, 2.352, 20.067], [8.567, 9.009, 22.176], [5.186, 1.292, 19.848], [6.817, 4.872, 22.462], [10.32, 6.24, 23.934], [10.315, 0.99, 23.946], [6.812, 10.444, 20.309], [1.566, 9.004, 22.177], [10.34, 4.995, 20.302], [3.108, 5.112, 20.133], [1.566, 7.532, 23.566], [4.76, 0.228, 18.107], [10.268, 3.752, 18.566], [8.568, 3.759, 22.18], [9.006, 10.175, 18.208], [1.527, 7.024, 16.125], [8.688, 10.267, 13.503], [6.003, 7.526, 17.498], [5.075, 1.033, 21.985], [8.567, 6.286, 21.98], [3.314, 8.68, 23.996], [10.166, 7.515, 19.89], [3.318, 10.326, 20.335], [1.57, 10.48, 18.262], [6.905, 3.917, 18.539], [1.567, 2.285, 23.571], [8.472, 6.339, 19.842], [5.067, 7.533, 23.569], [1.905, 7.978, 18.915], [7.0, 2.38, 19.912], [10.319, 4.87, 22.463], [3.318, 6.237, 23.938], [1.572, 6.281, 21.98], [10.316, 8.681, 23.993], [3.317, 10.118, 22.468], [0.092, 9.123, 18.827], [6.816, 6.24, 23.937], [6.818, 8.682, 23.995], [8.568, 1.038, 21.985], [1.619, 1.284, 19.898], [1.569, 3.752, 22.176], [4.776, 10.27, 14.244], [3.318, 3.431, 23.993], [3.318, 4.87, 22.463], [8.566, 7.536, 23.564], [5.069, 2.286, 23.567], [3.32, 0.989, 23.937], [8.498, 1.015, 19.789], [1.563, 1.032, 21.988], [7.657, 7.554, 18.558], [4.916, 7.896, 19.162], [6.818, 10.124, 22.47], [8.626, 2.655, 15.836], [10.417, 10.289, 20.37], [3.01, 3.978, 16.556], [8.568, 2.286, 23.571], [5.117, 2.909, 18.452], [10.237, 2.259, 19.954], [6.822, 0.991, 23.945], [5.423, 5.327, 17.567], [7.131, 1.268, 15.721], [1.462, 6.281, 19.882], [4.445, 2.718, 12.706], [1.3, 5.179, 18.162], [3.408, 5.999, 12.904], [6.721, 1.415, 12.19], [2.931, 9.955, 13.615], [0.852, 10.036, 13.068], [2.24, 4.527, 14.18], [8.577, 2.529, 17.92], [7.108, 4.009, 16.262], [3.684, 3.072, 14.555], [3.93, 1.747, 16.052], [1.582, 1.233, 16.313], [10.363, 3.871, 16.272], [2.263, 1.565, 14.003], [8.465, 9.956, 16.054], [1.589, 2.6, 18.251], [9.938, 1.179, 15.861], [8.697, 5.038, 18.332], [5.323, 0.332, 16.063], [10.006, 8.835, 15.18], [1.309, 1.63, 11.945], [1.46, 5.066, 16.002]]}, "structure_after_r2SCAN": {"cell_angstrom": [10.5, 10.5, 29.0], "elements": "O O O O O O Si Si O Si Si O Si Si O O O Si O O O O O Si O Si O O O O O O Si O O Si Si Si O Si O O O O Si O O O Si O O Si Si Si O Si O O O Si O Si O O O Si O O O Si O O O Hf O Hf O O Hf O O O O O Hf Hf O O O O O O Hf O Hf O O O O Hf O O O O O O Hf Hf Hf Hf O O Hf O O O Hf Hf O O O Hf O O O Hf Hf Hf O Hf O O O Hf Hf O O Hf O O O O O Hf O O Dy O Sn O O O O Sn O Dy O O Dy O O O Sn O Dy Sn", "tags": "0100101101011100000011111000011001011101100101010000111000100011111111112112211222121222121121121111222111121211222221222121222221211211121121111111111111111111111111", "positions_angstrom": [[6.141, 8.973, 7.299], [8.835, 5.139, 12.805], [9.391, 1.949, 9.059], [10.166, 5.298, 6.253], [1.084, 7.707, 9.755], [6.963, 2.756, 8.412], [8.362, 3.22, 9.191], [10.053, 9.065, 13.51], [1.742, 6.793, 5.481], [4.496, 9.962, 10.547], [8.683, 5.002, 6.859], [9.078, 0.601, 11.141], [9.181, 3.676, 12.166], [2.548, 7.889, 15.521], [5.403, 3.307, 6.454], [3.148, 7.397, 7.658], [1.824, 9.548, 7.982], [3.17, 6.574, 6.253], [3.683, 3.306, 8.432], [4.172, 9.455, 9.048], [5.671, 8.955, 11.064], [8.667, 2.398, 13.258], [7.705, 7.465, 11.895], [2.7, 3.928, 9.653], [3.155, 10.007, 11.513], [0.199, 6.823, 6.003], [8.494, 9.266, 6.575], [4.538, 7.1, 5.525], [6.724, 8.22, 5.004], [2.328, 2.625, 10.45], [1.67, 6.158, 11.733], [7.877, 6.436, 6.638], [0.592, 8.653, 8.569], [1.464, 4.983, 9.357], [10.077, 9.801, 9.052], [9.038, 0.43, 9.5], [9.048, 6.584, 11.997], [5.905, 4.931, 15.765], [7.638, 0.006, 8.813], [6.113, 7.459, 11.579], [3.799, 7.867, 16.558], [3.407, 5.007, 6.505], [8.854, 4.558, 8.433], [9.775, 6.1, 10.621], [5.357, 8.448, 5.942], [4.841, 4.508, 14.622], [4.016, 9.436, 6.284], [2.848, 7.72, 13.927], [8.147, 7.855, 5.793], [7.968, 3.675, 6.174], [6.979, 1.038, 6.466], [7.304, 10.127, 7.287], [5.428, 2.183, 11.465], [5.325, 4.994, 9.962], [5.162, 6.96, 12.718], [4.506, 4.257, 7.42], [0.11, 7.644, 7.405], [5.345, 5.358, 8.334], [6.523, 6.381, 15.555], [3.329, 9.028, 7.733], [9.567, 7.525, 5.025], [6.842, 2.643, 6.802], [8.325, 3.484, 10.792], [0.188, 3.274, 12.017], [5.798, 3.554, 10.617], [8.198, 0.938, 12.497], [3.76, 4.968, 10.48], [4.935, 1.026, 10.441], [6.111, 6.286, 10.436], [0.907, 6.198, 10.362], [9.996, 7.682, 12.699], [2.149, 9.496, 15.498], [10.203, 3.101, 23.77], [3.471, 8.828, 18.48], [6.378, 9.034, 16.378], [10.201, 9.792, 22.245], [4.952, 8.673, 21.958], [6.811, 4.764, 20.005], [3.201, 3.509, 18.404], [4.951, 5.951, 21.758], [4.952, 3.422, 21.948], [6.699, 3.102, 23.768], [3.204, 2.038, 19.857], [8.451, 8.677, 21.952], [5.078, 1.005, 19.639], [6.701, 4.54, 22.238], [10.204, 5.908, 23.71], [10.199, 0.658, 23.722], [6.699, 10.143, 20.079], [1.45, 8.672, 21.953], [10.229, 4.683, 20.085], [2.983, 4.8, 19.93], [1.45, 7.199, 23.342], [4.639, -0.034, 17.894], [10.141, 3.462, 18.367], [8.452, 3.427, 21.956], [8.913, 9.915, 18.006], [1.422, 6.801, 15.937], [8.661, 10.14, 13.402], [5.953, 7.296, 17.308], [4.959, 0.701, 21.761], [8.451, 5.954, 21.756], [3.198, 8.348, 23.772], [10.071, 7.205, 19.668], [3.196, 10.012, 20.115], [1.453, 10.184, 18.041], [6.79, 3.639, 18.326], [1.451, 1.953, 23.347], [8.367, 6.048, 19.627], [4.951, 7.201, 23.345], [1.815, 7.687, 18.733], [6.884, 2.08, 19.683], [10.204, 4.538, 22.239], [3.202, 5.905, 23.714], [1.456, 5.949, 21.756], [10.2, 8.349, 23.769], [3.201, 9.786, 22.244], [-0.015, 8.813, 18.595], [6.701, 5.908, 23.713], [6.702, 8.35, 23.771], [8.452, 0.706, 21.761], [1.491, 0.962, 19.689], [1.453, 3.42, 21.952], [4.724, 10.03, 14.072], [3.203, 3.099, 23.769], [3.202, 4.538, 22.239], [8.45, 7.204, 23.34], [4.953, 1.954, 23.343], [3.204, 0.657, 23.713], [8.381, 0.718, 19.575], [1.447, 0.699, 21.764], [7.61, 7.315, 18.359], [4.847, 7.654, 18.953], [6.702, 9.792, 22.246], [8.556, 2.451, 15.62], [10.322, 9.957, 20.147], [2.838, 3.674, 16.368], [8.452, 1.954, 23.347], [4.996, 2.65, 18.262], [10.114, 1.948, 19.744], [6.706, 0.659, 23.721], [5.367, 5.101, 17.366], [7.071, 1.035, 15.488], [1.344, 5.99, 19.672], [4.41, 2.636, 12.628], [1.183, 4.905, 17.95], [3.402, 5.804, 12.798], [6.703, 1.355, 12.141], [2.873, 9.772, 13.488], [0.82, 9.916, 12.946], [2.152, 4.364, 14.027], [8.462, 2.273, 17.715], [6.996, 3.743, 16.038], [3.587, 2.912, 14.453], [3.915, 1.537, 15.868], [1.507, 1.004, 16.146], [10.227, 3.681, 16.067], [2.209, 1.405, 13.872], [8.389, 9.755, 15.888], [1.459, 2.308, 18.063], [9.876, 0.983, 15.693], [8.586, 4.774, 18.113], [5.271, 0.114, 15.872], [9.992, 8.679, 15.055], [1.284, 1.501, 11.833], [1.336, 4.848, 15.816]]}, "notes_on_the_results": {"known_limit": "Where our DFT code holds a lanthanide's 4f shell in the core, it uses pslibrary's PAW files with an added f projector. That projector was set by agreement with VASP, so a repeat in VASP isn't wholly independent. "}, "run_times": ["melt and quench of 2 cells with the learned potential PET-MAD, 64 runs (166 atoms): 2,540 to 7,335 s each on 4 vCPUs (AMD EPYC, Intel Xeon).", "r²SCAN relaxation in our DFT code, 127 runs (166 atoms): 110 to 2,167 s each on 16 vCPUs (AMD EPYC, Intel Xeon).", "HSE06 single point in our DFT code, 3 runs (166 atoms): 571 to 743 s each on 16 vCPUs (AMD EPYC)."]}